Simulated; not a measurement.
{"formula": "Ni5Cu2Sb", "space_group": "I4/mmm", "property": "Mössbauer parameters", "of": {"nucleus": "121Sb"}, "method": {"name": "r²SCAN", "program": "dft", "known_error": "In our tests its isomer shifts missed 16 measured ones by 0.5 mm/s on average, and its quadrupole couplings missed 83 measured ones of various elements, three of them Sb's, by 10% in the median."}, "notes": ["The parameters are for atoms at rest. Velocities are for the γ ray of 37.13 keV. The coupling is eQVzz, for the ground level's tabulated quadrupole moment Q of −543 mb (Stone, IAEA, INDC(NDS)-0833, 2021).", "The isomer shift is against InSb, from the density at the nucleus by a straight line that is fitted to the measured shifts of 16 sites. In our tests that line put InSb itself at +0.47 mm/s, and not at zero. How well it ranks similar crystals hasn't been tested.", "Spin–orbit coupling is left out, which can move the gradients at and beside Sb. In our tests it moved some heavy elements' by next to nothing, and Bi's in Bi₂Se₃ by over half."], "structure": {"cell": {"a": 3.718, "c": 13.535}, "sites": [["Ni", "2a", 0, 0, 0], ["Ni", "8g", 0, 0.5, 0.1307], ["Cu", "4e", 0, 0, 0.2484], ["Sb", "2b", 0, 0, 0.5]], "relaxed_in": "r²SCAN", "starting_structure": "a calculated one from the Alexandria database"}, "values": {"sites": {"Sb": {"isomer_shift_mm_per_s": 3.29, "quadrupole_coupling_mm_per_s": 0.64, "Vzz_1e21_V_per_m2": -1.45, "asymmetry": 0, "Vzz_axis": "along c"}}}, "ground_state": {"method": "r²SCAN", "program": "dft", "energy_above_hull_meV_per_atom": 41, "magnetic_order": "none"}, "notes_on_the_results": {"notes": ["By Löwdin's projections, Sb's valence shell holds 1.59 s and 3.63 p electrons, of which the p orbital along the axis of Vzz holds 1.22 electrons, and the two across it 1.20 each on average. These counts move charge from anions to cations, so they compare only between sites with like neighbours, and to about 0.03 electron. In our tests an imbalance of under 0.2 electron followed the gradient poorly. In a few test crystals an s electron was worth about −19 mm/s of shift, and a p electron +1."]}, "run_times": {"this_property": ["r²SCAN single point with electric field gradients (8 atoms, 4,096 k-points): 21 s on 16 vCPUs (AMD EPYC).", "r²SCAN single point with electric field gradients (8 atoms, 1,944 k-points): 36 s on 4 vCPUs (AMD EPYC).", "r²SCAN single point (8 atoms, 1,125 k-points): 29 s on 4 vCPUs (AMD EPYC).", "Together these used 9.9 vCPU-minutes."]}}